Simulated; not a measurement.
{"title": "Electromigration: the electrons' wind on Sc as it jumps into a vacancy of Al3Sc", "method": "Plane-wave PAW DFT, at 570 eV with a Fermi–Dirac smearing of 0.1 eV and no spin–orbit coupling, in a cell of 128 sites at the cold lattice. r²SCAN relaxed this named jump's ends, from shaken starts, and its path, by a nudged elastic band of five images that also tried three routes to the side, and searched its start and top for lower electronic states. Other routes through the crystal weren't searched here. On a spline through that band, and with no further relaxation, 25 images gave self-consistent Hamiltonians on 4×4×4 k-points, which the program projected on s, p and d orbitals on 2×2×2. The highest energy is that of a parabola through the top three. The wind is from our own script, and not from that program. It sets each Hamiltonian into the infinite crystal, solves for the scattered waves at the Fermi level (broadened by 0.06 eV) to all orders, fills them as a current would with one relaxation time for all, and sums their work on the atom and its yielding neighbours. Between images it interpolates the Hamiltonians by a cubic, and takes more points of that wherever the force peaks. PBEsol, RPBE and LAK take the same path, scaled to each one's own volume of the crystal, and start from the same spin state. This is a jump in the bulk, whereas atoms in a thin line mostly move along its boundaries and faces. LAK's energies aren't given.", "our tests": "From cells of 64 sites to ones of 108 or 125, r²SCAN's K changed by 1 to 11% for the own atoms of Al, Cu and Mo, by 9 µΩ·cm (over half of a value near zero) for Rh's, and by 40% for Ni in NiAl. From about 100 sites to twice as many, it changed by 7% for that jump and by 4% for one of Al in CuAl2. Twice as many images changed it by 2% or less for Mn in Cu and Nb in Al3Nb, by 3 and 12 µΩ·cm (17% and nearly all, of values near zero) for Ir in IrAl and Rh in RhSi, and by 6 to 48% for Co in Cu, Rh, Ir, W and Co2Si, whose electronic state seems to switch on the way. A band of 11 images changed it by at most 5% in five crooked jumps, and twice the broadening raised Mo's by 11%. On unrelaxed jumps in PBEsol, a rough second route through the program's own linear response gave the force at the top within about 15% in Cu and Al and 35% in Mo. The single relaxation time is untested, and matters most where electrons and holes nearly cancel.", "lab check": "This method missed its lab check. Against 14 firmly measured effective charges times resistivities, nearly all in noble or simple metals, the main method had the wrong sign in 1 (sodium, whose cold cell distorted), and erred by a factor of 1.7 on average, with a wrong sign counted as tenfold. Against 14 less certain ones it had the wrong sign in 4, and the factor was 3.3. In transition metals its sign was wrong in 3 of 4. Most measurements include the direct force, and laboratories differ severalfold. We found none for Ru, Mo, Rh, Ir, W or a compound.", "host": {"formula": "Al3Sc", "structure": "L12", "space group": "Pm-3m (221)", "a, b and c in r²SCAN, Å": [4.087, 4.087, 4.087]}, "jump": {"sites": "from the Sc site to another", "length, Å": 4.09, "in units of a, b and c": [1.0, 0.0, 0.0], "its path, in r²SCAN": "With its copies this jump leads through the whole crystal. The path bends 1.4 Å off the straight line."}, "result": {"about": "K is the current's work over the whole jump, divided by the jump's length, the charge e and the current density. It's negative where the atom is pushed along the electrons' flow, towards the anode, and K over the metal's resistivity is the wind's part of this jump's effective charge Z*. The field's direct force isn't in it. An element's measured Z* combines all the jumps that carry it through the crystal, and a solute's also has the flow of vacancies around it.", "the wind's coefficient K, in µΩ·cm, for a current along the jump": {"r²SCAN": -281, "PBEsol": -299, "RPBE": -293, "LAK": -272}, "K with the Fermi level 0.05 eV lower and higher, in r²SCAN": [-263, -299], "direction": "As calculated, with the current along the jump, the wind pushes it along the electrons' flow in each method, and their range is 9% of their mean. K's real sign may be the opposite, since this method often had the wrong sign against the few, uncertain measurements in transition metals. This record's doubts may reach the sign too.", "the size of its mean force at 10 MA/cm², in r²SCAN, eV/µm": 0.28, "the highest energy over the start, with no current, eV": {"r²SCAN": 5.32, "PBEsol": 5.41, "RPBE": 4.76}, "rates": {"about": "The common logarithm of (kT/h) exp(−E/kT), per second, for this jump once the vacancy is there, with the highest energy as E. The prefactor is assumed, so it may be a power of ten or two off. In our tests, larger cells changed such barriers by up to 7%, or by up to about 2.5 powers of ten at 105 °C.", "105 °C": {"r²SCAN": -58.0, "PBEsol": -59.2, "RPBE": -50.5}, "400 °C": {"r²SCAN": -26.7, "PBEsol": -27.4, "RPBE": -22.5}}}, "along the path, in r²SCAN": {"the atom's progress along the jump at each image, Å": [-0.01, -0.01, 0.0, 0.04, 0.12, 0.25, 0.41, 0.62, 0.85, 1.12, 1.4, 1.71, 2.02, 2.33, 2.65, 2.95, 3.23, 3.49, 3.71, 3.89, 4.01, 4.08, 4.11, 4.11, 4.09], "energy at each image, eV": [0.0, 0.24, 0.8, 1.47, 2.14, 2.8, 3.48, 4.2, 4.8, 5.14, 5.26, 5.27, 5.29, 5.31, 5.27, 5.11, 4.76, 4.16, 3.41, 2.75, 2.21, 1.65, 0.96, 0.3, 0.0], "K in each stretch between images, µΩ·cm (none where the atom advances under 0.08 Å, though the work there counts in the whole)": [null, null, null, null, -10, -60, -187, -378, -500, -472, -360, -309, -306, -334, -428, -459, -365, -188, -67, -24, null, null, null, null], "its nearest atoms in r²SCAN, Å": {"at the start": ["8 Al at 2.88", "4 Al at 2.90"], "at the top": ["1 Al at 2.63", "1 Al at 2.67", "1 Al at 2.75", "1 Al at 2.77", "1 Al at 2.98", "1 Al at 3.08", "1 Al at 3.15"]}, "the whole defect's resistivity, µΩ·cm per at.%": {"by our script, with Ziman's formula, along the jump": {"at the start": 15.2, "at the middle image": 42.4}, "at the start, as a mean over directions": {"by that formula": 15.3, "by the program's own solver, in r²SCAN": 13.1}}}, "doubts": ["Some of these results are doubtful; see the notes after them."], "series": ["The electrons' wind on the host atoms in conductors for wiring"], "structures, in r²SCAN": {"crystal": {"primitive vectors, Å": [[4.0871, 0.0, 0.0], [0.0, 4.0871, 0.0], [0.0, 0.0, 4.0871]], "atoms, Å": ["Sc 0 0 0", "Al 0 2.0435 2.0435", "Al 2.0435 0 2.0435", "Al 2.0435 2.0435 0"], "supercell, in primitive vectors": [[2, 2, 2], [-2, 2, -2], [-2, -2, 2]]}, "the jump's two sites, Å": [[0.0, 0.0, 0.0], [4.0871, 0.0, 0.0]], "the atom and its nearest at the start, from its first site": ["Sc -0.007 0 0.001", "Al 0.01 2.036 2.036", "Al 0.011 -2.036 2.036", "Al 0.011 -2.036 -2.036", "Al 0.01 2.036 -2.036", "Al -2.04 0 2.047", "Al -2.04 2.046 0", "Al -2.04 -2.046 0", "Al -2.04 0 -2.046", "Al 2.099 -0.001 1.99", "Al 2.098 1.99 0", "Al 2.098 -1.99 0", "Al 2.098 0 -1.991", "Sc -4.086 0 0", "Sc 0.004 0 4.085", "Sc 0.003 4.085 0.001", "Sc 0.004 -4.085 0", "Sc 0.003 0 -4.086"], "the atom and its nearest at the top, from its first site": ["Sc 1.601 0.188 1.3", "Al 2.155 2.268 -0.209", "Al 2.042 -2.031 2.711", "Al -0.122 2.168 2.112", "Al 2.091 -2.174 -0.068", "Al -0.3 -2.037 1.886", "Al 4.019 1.982 1.928", "Al 2.08 0.005 -1.805", "Sc 0.062 -0.101 4.085", "Al 2.016 2.025 3.949", "Al 4.327 -1.935 1.777", "Al -1.949 0.048 1.956", "Sc 3.97 -0.101 4.038", "Al 2.05 4.107 2.033", "Al 0.008 1.989 -1.971", "Al -1.986 2.012 -0.01", "Al 0.001 -1.996 -1.969", "Sc 0 4.126 -0.007", "Al 2.037 -2.05 5.129", "Al -2.052 -2.027 -0.082", "Al 6.082 0.046 1.959"]}, "notes_on_the_results": {"doubts": ["Even the cell's outer half moves by 0.07 Å (rms), so the strain fills the cell. ", "Another atom moves 2.1 Å from its site on the way."]}, "run_times": ["r²SCAN relaxation of the perfect crystal (4 atoms): 6 s on 8 vCPUs (AMD EPYC).", "r²SCAN relaxations and nudged elastic band in the DFT code (127 atoms): 5,218 s on 16 vCPUs (AMD EPYC).", "r²SCAN single points along a jump, with their models in local orbitals, in the DFT code (127 atoms): 22,247 s on 32 vCPUs (Intel Xeon).", "PBEsol stresses of the perfect crystal, for its volume, in the DFT code (4 atoms): 9 s on 8 vCPUs (AMD EPYC).", "PBEsol single points along a jump, with their models in local orbitals, in the DFT code (127 atoms): 5,276 s on 32 vCPUs (AMD EPYC).", "RPBE stresses of the perfect crystal, for its volume, in the DFT code (4 atoms): 8 s on 8 vCPUs (AMD EPYC).", "RPBE single points along a jump, with their models in local orbitals, in the DFT code (127 atoms): 9,160 s on 32 vCPUs (Intel Xeon).", "LAK stresses of the perfect crystal, for its volume, in the DFT code (4 atoms): 9 s on 8 vCPUs (AMD EPYC).", "LAK single points along a jump, with their models in local orbitals, in the DFT code (127 atoms): 21,944 s on 32 vCPUs (Intel Xeon).", "r²SCAN residual resistivity in the DFT code (127 atoms): 114 s on 16 vCPUs (AMD EPYC)."]}